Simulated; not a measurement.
{"formula": "SrCaBiI", "space_group": "R-3m", "property": "electric field gradients and quadrupole couplings", "method": {"name": "r²SCAN+rVV10", "program": "dft", "known_error": "In our tests on 74 crystals, 83 quadrupole couplings of various elements lay typically 10% from the measured ones, and within 25% four times in five, though small ones can be far off."}, "notes": ["The gradients are for atoms at rest. Vzz is the tensor's principal value of largest size. A coupling is the size of eQVzz/h, for the isotope's tabulated quadrupole moment Q (Stone, IAEA, INDC(NDS)-0833, 2021, and for Bi arXiv:2503.19488). The gradients are calculated with harder PAW data than usual, which can change the gradients at elements other than Bi by about a tenth.", "Spin–orbit coupling is left out, which can move the gradients at and beside Bi and I. In our tests it moved some heavy elements' by next to nothing, and Bi's in Bi₂Se₃ by over half.", "The remaining notes are on the crystal's structure and ground state.", "Without spin–orbit coupling, the gap in r²SCAN+rVV10 of a compound of Pb, Bi or Po can be far wider than the real one, as it is in PbTe and Bi₂Te₃.", "With spin–orbit coupling a gap in r²SCAN+rVV10 is usually too narrow, so it needn't be nearer the real one than the gap without."], "values": {"sites": {"Sr": {"Vzz_1e21_V_per_m2": 1.72, "asymmetry": 0.0, "isotope": "87Sr", "quadrupole_coupling_size_MHz": 12.7, "highest_NQR_line_MHz": 2.11}, "Ca": {"Vzz_1e21_V_per_m2": 0.76, "asymmetry": 0.0, "isotope": "43Ca", "quadrupole_coupling_size_MHz": 0.747, "highest_NQR_line_MHz": 0.16}, "Bi": {"Vzz_1e21_V_per_m2": 5.16, "asymmetry": 0.0, "Vzz_axis": "along c (towards a neighbouring Ca)", "isotope": "209Bi", "quadrupole_coupling_size_MHz": 52.7, "highest_NQR_line_MHz": 8.78}, "I": {"Vzz_1e21_V_per_m2": -4.58, "asymmetry": 0.0, "isotope": "127I", "quadrupole_coupling_size_MHz": 76.2, "highest_NQR_line_MHz": 22.9}}}, "structure": {"cell": {"a": 5.126, "c": 42.659}, "sites": [["Sr", "6c", 0, 0, 0.0965], ["Ca", "6c", 0, 0, 0.306], ["Bi", "6c", 0, 0, 0.3837], ["I", "6c", 0, 0, 0.2013]], "relaxed_in": "r²SCAN+rVV10", "starting_structure": "a calculated one from the Alexandria database"}, "ground_state": {"method": "r²SCAN+rVV10", "program": "dft", "energy_above_hull_meV_per_atom": 48, "magnetic_order": "none"}, "notes_on_the_results": {"notes": ["By Löwdin's projections, Bi's p orbital along the axis of Vzz holds 1.42 electrons, and the two across it 1.43 each on average. These counts move charge from anions to cations, so they compare only between sites with like neighbours, and to about 0.03 electron. In our tests an imbalance of under 0.2 electron followed the gradient poorly."]}, "run_times": {"this_property": ["r²SCAN+rVV10 single point with electric field gradients (8 atoms, 128 k-points, 800 eV cutoff): 62 s on 4 vCPUs (Intel Xeon).", "r²SCAN+rVV10 single point (8 atoms, 128 k-points): 30 s on 4 vCPUs (Intel Xeon).", "Together these used 6.1 vCPU-minutes."]}}